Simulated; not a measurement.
{"material": "a (001) superlattice of rutile TiO₂ and SnO₂, with 1 and 3 planes of cations in turn, stress-free", "wanted": "its permittivity, soft modes and gap, as a capacitor's dielectric", "series": ["a (hkl) superlattice of rutile TiO₂ and SnO₂, with 1 and 3 planes of cations in turn, stress-free: the layers' plane changes", "a (001) superlattice of rutile TiO₂ and SnO₂, stress-free: the number of planes of each changes", "a (001) superlattice of rutile TiO₂ and another oxide, with 1 and 3 planes of cations in turn, stress-free: that oxide changes"], "method": "Plane-wave PAW DFT in VASP 6.6.1 (a patched build, r10), at 0 K and without spin, in a neutral periodic cell, Ti₂Sn₆O₁₆. It has a cutoff of 600 eV, mostly the GW potentials, a correction for Pulay stress, and 16 k-points, moved a quarter of a step off Γ. The learned potential PET-MAD searched for distortions from 34 shaken starts, and PBEsol relaxed its lowest minimum. Each functional relaxed the atoms and the lattice itself, and went on downhill wherever a vibration at Γ was unstable, alone or with a strain, whose stiffness was taken from the learned potential. So only distortions with this cell's period were tried. Force constants are by central differences: along all 69 directions in PBEsol, and along the soft and polar ones (7 in r²SCAN+rVV10 and 7 in the LDA) in the others, with PBEsol's between the rest. Optical permittivities and Born charges are by perturbation theory, which VASP doesn't have for meta-GGAs. So each permittivity that is labelled r²SCAN+rVV10 has that functional's structure and forces, but PBEsol's optical part and Born charges on that structure. For fields of 1 MV/cm, the atoms are relaxed at fixed strain under the field's forces on their zero-field Born charges, with the symmetry that the field leaves. Gaps are on a finer mesh through Γ. A hybrid's is for the r²SCAN+rVV10 structure, as PBEsol's gap there plus the hybrid's change from it on a coarse mesh. The dielectric-dependent hybrid is PBE0 with its share of exact exchange set to 1 over PBEsol's mean optical permittivity there.", "definitions": "Permittivities are relative and at fixed strain, for one domain with classical ions at 0 K, and have no part from moving walls, hopping defects or carriers. a, b and c are the conventional axes of the ideal rutile structure, as this cell deforms them. Where it shears them, values along a, b and c are along the three perpendicular directions that lie nearest to them. A mean is a third of the trace. A numerical range is for every force constant being 0.1 eV/Å² stiffer or softer, and a permittivity is given as over a value where a direction that carries a dipole is too flat to resolve. The permittivity between two fields is the change in electric displacement over the change in field, each applied to the relaxed cell. An axis's soft mode is the lowest transverse vibration that gives at least a tenth of the ions' permittivity along it, or else the one that gives most. Where several give about a tenth, a slight change in the forces can change which that is. A negative frequency is an imaginary one. A polar distortion is one that allows a polarisation which the ions on their ideal sites wouldn't, and may be only a dopant's off-centring. Shifts are from the nearest ideal sites, less the anions' mean shift. Their polarisation has no part from the electrons, and includes that of the atoms that move around a dopant or vacancy, which isn't ferroelectricity. Space groups hold within 0.012 Å, and coordinations are Hoppe's effective ones. A cell's framework is the bonds of the cations on Ti's sites, up to 1.3 times each one's mean length. The cell counts as its phase while it keeps most of the ideal framework's bonds, gains few others, and keeps roughly its shape, so it may be tilted, distorted, or rebuilt around a dopant.", "known_errors": ["Against measurements, where the first method is judged by marks that were set beforehand. In these checks alone, a cell with any polar distortion counts as having a 1/ε of 0, since none of the measured crystals is ferroelectric.", "1/ε of rutile, anatase, SnO₂ and GeO₂ at room temperature, in r²SCAN+rVV10, PBEsol and the LDA: 7 values are off by a mean 27%, 31% and 21%, or with signs −23%, −31% and −19% (mark 20%). That misses.", "1/ε of rutile, titanates and BaZrO₃ under 50 K, in r²SCAN+rVV10, PBEsol and the LDA: 6 values are off by a mean 32%, 49% and 31%, or with signs −27%, −49% and −2.7% (mark 20%). That misses.", "1/ε between undoped oxides or their axes, in r²SCAN+rVV10, PBEsol and the LDA: 20 changes are off by 23%, 24% and 26% of their mean size (mark 50%); the sign is right in 20, 20 and 20 of 20 (mark 80%). That passes. Scored again afterwards, with each polar cell's own permittivity: 20 changes are off by 24%, 26% and 26% of their mean size; the sign is right in 20, 19 and 20 of 20.", "SrTiO₃'s permittivity between ±1 MV/cm at room temperature, from a fit that is probably extrapolated, and which of two directions in rutile a field lowers more, in r²SCAN+rVV10, PBEsol and the LDA: 1 value is off by 39%, 54% and 17%, or with signs 39%, 54% and 17% (mark 30%); the sign is right in 1, 1 and 1 of 1 (mark 100%). That misses.", "Undoped oxides' soft modes at room temperature, in r²SCAN+rVV10, PBEsol and the LDA: 11 values are off by a mean 17%, 27% and 15%, or with signs −14%, −27% and −9% (mark 15%). That misses.", "Undoped oxides' lattice constants at room temperature, in r²SCAN+rVV10, PBEsol and the LDA: 12 values are off by a mean 0.2%, 0.3% and 1.2%, or with signs −0.2%, −0.3% and −1.2% (mark 0.5%). That passes.", "Undoped oxides' optical permittivity, which for the first method is PBEsol's on its structure, in r²SCAN+rVV10, PBEsol and the LDA: 7 values are off by a mean 15%, 16% and 15%, or with signs 15%, 16% and 15% (mark 10%). That misses.", "Undoped oxides' gaps, mostly optical ones, in HSE06, the dielectric-dependent hybrid, r²SCAN+rVV10, PBEsol and the LDA: 18 values are off by a mean 8%, 6%, 29%, 42% and 40%, or with signs −2.6%, 3.0%, −29%, −42% and −40% (mark 10%); 11 changes are off by 38%, 20%, 38%, 48% and 43% of their mean size (mark 50%); the sign is right in 10, 11, 10, 9 and 10 of 11 (mark 80%). That passes.", "No superlattice has a check against measurements.", "Undoped rutile TiO₂ is much too soft here. Its permittivity in r²SCAN+rVV10 is about 270 along a and 440 along c, against a measured 90 and 167 at room temperature, and 115 and 251 at 4 K (Samara and Peercy). So it probably turns polar too readily with strain or dopants. In PBEsol even the stress-free crystal distorts, by its vibration at (½, ½, ¼), which the real one doesn't.", "A ferroelectric cell's permittivity is that of one frozen domain. So a dopant or strain that makes it more polar can lower it here, and yet raise it at room temperature, by bringing the Curie point nearer. No such permittivity has a check against measurements.", "A finer k-mesh moved a soft mode's force constant by up to 0.1 eV/Å² in rutile, anatase and SrTiO₃, which is about 3% of a permittivity of 100, and 30% of one of 1,000. Equivalent axes can differ by as much. Four cases were repeated whole on finer meshes, which moved their gaps by under 1%.", "In the first 63 repeats in Quantum ESPRESSO, with other potentials, PBEsol's 1/ε differed by a median 3%. Soft crystals differed more: KTaO₃'s permittivity was about 330 here and 2,500 there, and BaO's 109 and 75.", "The learned potential slightly favours polar forms. Of the first 135 cells that were searched again from another seed, two ended lower, by 1 and 4 meV per formula unit. "], "static_permittivity_normal_to_the_layers": {"r²SCAN+rVV10": 18.7, "PBEsol": 19.9, "LDA": 18.6}, "static_permittivity_along_a_b_c": {"r²SCAN+rVV10": [20.5, 20.5, 18.7], "PBEsol": [22.7, 22.7, 19.9], "LDA": [20.8, 20.8, 18.6]}, "mean_static_permittivity": {"r²SCAN+rVV10": 19.9, "PBEsol": 21.8, "LDA": 20.1}, "principal_static_permittivities": {"r²SCAN+rVV10": [18.7, 18.9, 22.2], "PBEsol": [19.9, 21.4, 24.1], "LDA": [18.6, 19.7, 22.0]}, "optical_permittivity_along_a_b_c": {"PBEsol on the r²SCAN+rVV10 structure": [4.97, 4.97, 5.58], "PBEsol": [5.0, 5.0, 5.63], "LDA": [4.91, 4.91, 5.52]}, "normal to the layers": {"static_permittivity's_numerical_range": {"r²SCAN+rVV10": [18.6, 18.8], "PBEsol": [19.7, 20.0], "LDA": [18.5, 18.7]}, "permittivity_between_fields_of_±1_MV_per_cm": {"r²SCAN+rVV10": 18.7, "PBEsol": 19.9, "LDA": 18.6}, "polarisation_gained_in_each_field_uC_per_cm2": {"r²SCAN+rVV10": [1.57, 1.57], "PBEsol": [1.67, 1.67], "LDA": [1.56, 1.56]}, "energy_stored_in_each_field_J_per_cm3": {"r²SCAN+rVV10": [0.79, 0.79], "PBEsol": [0.84, 0.84], "LDA": [0.78, 0.78]}}, "soft_mode_along_a_b_c_per_cm": {"r²SCAN+rVV10": [231, 231, 147], "PBEsol": [211, 211, 140], "LDA": [217, 217, 143]}, "its_share_of_the_ions'_permittivity": {"r²SCAN+rVV10": [0.27, 0.27, 0.13], "PBEsol": [0.27, 0.27, 0.13], "LDA": [0.28, 0.28, 0.12]}, "the_cell's_lowest_and_highest_optical_vibration_per_cm": {"PBEsol": [89, 744]}, "gap_eV": {"r²SCAN+rVV10": 2.41, "PBEsol": 1.82, "LDA": 1.85, "HSE06": 3.75, "dielectric-dependent hybrid": 3.9}, "dielectric-dependent_hybrid's_share_of_exact_exchange": 0.193, "space_group": {"r²SCAN+rVV10": "Cmmm", "PBEsol": "Cmmm", "LDA": "Cmmm"}, "a_b_c_A": {"r²SCAN+rVV10": [4.705, 4.705, 3.147], "PBEsol": [4.722, 4.722, 3.153], "LDA": [4.68, 4.68, 3.133]}, "angles_deg": {"r²SCAN+rVV10": [90.0, 90.0, 90.1], "PBEsol": [90.0, 90.0, 90.1], "LDA": [90.0, 90.0, 90.1]}, "volume_per_formula_unit_A3": {"r²SCAN+rVV10": 34.83, "PBEsol": 35.16, "LDA": 34.31}, "mean_polar_shift_of_Ti_along_a_b_c_A": {"r²SCAN+rVV10": [0.0, 0.0, 0.0], "PBEsol": [0.0, 0.0, 0.0], "LDA": [0.0, 0.0, 0.0]}, "what_explains_them_in_r²SCAN+rVV10": {"by_element": {"Sn": {"mean_bond_A": 2.057, "shortest_bond_A": 2.032, "coordination": 6.0, "largest_shift_A": 0.03, "mean_PBEsol_born_charge_along_a_b_c_e": [4.34, 4.34, 4.81]}, "Ti": {"mean_bond_A": 1.972, "shortest_bond_A": 1.972, "coordination": 6.0, "largest_shift_A": 0.0, "mean_PBEsol_born_charge_along_a_b_c_e": [5.63, 5.63, 6.49]}, "O": {"largest_shift_A": 0.07, "mean_PBEsol_born_charge_along_a_b_c_e": [-2.33, -2.33, -2.61]}}, "framework's_bonds": {"ideal": 48, "lost": 0, "new": 0}, "valence_edge": {"over_the_mean_potential_at_the_oxygen_cores_eV": 122.6, "elements'_shares": {"O": 1.0}}, "conduction_edge": {"over_the_mean_potential_at_the_oxygen_cores_eV": 125.01, "elements'_shares": {"Ti": 0.8, "Sn": 0.15, "O": 0.05}}}, "changes": {"from": "rutile TiO₂, stress-free", "1000 over the mean static permittivity": {"r²SCAN+rVV10": 47.1, "PBEsol": 43.8, "LDA": 45.7, "methods_agree_on_the_sign": "yes"}, "the gap, in eV": {"r²SCAN+rVV10": 0.2, "PBEsol": -0.05, "LDA": 0.01, "HSE06": 0.35, "dielectric-dependent hybrid": 0.9, "methods_agree_on_the_sign": "no"}}, "r²SCAN+rVV10_structure": {"cell_A": [[4.7, 4.7, 0.0], [4.709, -4.709, 0.0], [-4.705, 0.004, -6.294]], "fractional_positions": {"Sn": "0.3772 0.8772 0.7543; 0.1228 0.6228 0.2457; 0.8772 0.3772 0.7543; 0.2500 0.2500 0.5000; 0.6228 0.1228 0.2457; 0.7500 0.7500 0.5000", "Ti": "0.0000 0.0000 0.0000; 0.5000 0.5000 0.0000", "O": "0.3802 0.1893 0.7604; 0.3802 0.5711 0.7604; 0.0556 0.7500 0.5000; 0.4444 0.7500 0.5000; 0.1198 0.3107 0.2396; 0.1198 0.9289 0.2396; 0.2033 0.5000 0.0000; 0.8802 0.0711 0.7604; 0.8802 0.6893 0.7604; 0.5556 0.2500 0.5000; 0.9444 0.2500 0.5000; 0.6198 0.4289 0.2396; 0.2967 0.0000 0.0000; 0.7033 0.0000 0.0000; 0.6198 0.8107 0.2396; 0.7967 0.5000 0.0000"}}, "run_times": ["a search with the learned potential PET-MAD, 3 runs (24 atoms): 56 to 63 s each on 16 vCPUs (AMD EPYC).", "PBEsol relaxation in VASP, 8 runs (24 atoms): 154 to 585 s each on 16 vCPUs (AMD EPYC, Intel Xeon).", "PBEsol forces on displaced atoms in VASP, 11 runs (24 atoms): 504 to 1,008 s each on 16 vCPUs (AMD EPYC, Intel Xeon).", "r²SCAN+rVV10 relaxation in VASP, 4 runs (24 atoms): 765 to 1,492 s each on 16 vCPUs (AMD EPYC).", "PBEsol permittivity and Born charges by perturbation theory in VASP, 4 runs (24 atoms): 1,226 to 1,916 s each on 16 vCPUs (AMD EPYC).", "r²SCAN+rVV10 forces on displaced atoms in VASP, 7 runs (24 atoms): 626 to 1,019 s each on 16 vCPUs (AMD EPYC, Intel Xeon).", "r²SCAN+rVV10 relaxation under constant forces in VASP (24 atoms): 648 s on 16 vCPUs (AMD EPYC).", "r²SCAN+rVV10 levels on a fine mesh in VASP (24 atoms): 658 s on 16 vCPUs (AMD EPYC).", "PBEsol relaxation under constant forces in VASP (24 atoms): 241 s on 16 vCPUs (AMD EPYC).", "PBEsol levels on a fine mesh in VASP, 4 runs (24 atoms): 229 to 399 s each on 16 vCPUs (AMD EPYC, Intel Xeon).", "LDA relaxation in VASP, 3 runs (24 atoms): 214 to 877 s each on 16 vCPUs (AMD EPYC, Intel Xeon).", "LDA forces on displaced atoms in VASP, 3 runs (24 atoms): 286 to 625 s each on 16 vCPUs (AMD EPYC, Intel Xeon).", "LDA permittivity and Born charges by perturbation theory in VASP (24 atoms): 1,968 s on 16 vCPUs (AMD EPYC).", "LDA relaxation under constant forces in VASP (24 atoms): 202 s on 16 vCPUs (AMD EPYC).", "LDA levels on a fine mesh in VASP (24 atoms): 174 s on 16 vCPUs (Intel Xeon).", "HSE06 single point in VASP, 3 runs (24 atoms): 648 to 766 s each on 32 vCPUs (AMD EPYC, Intel Xeon).", "dielectric-dependent hybrid single point in VASP (24 atoms): 808 s on 32 vCPUs (AMD EPYC)."]}